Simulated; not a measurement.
{"formula": "Pt6Ga8Ge", "space_group": "R-3", "property": "relaxed structure and formation energy", "method": {"name": "r²SCAN", "program": "our DFT code", "known_error": "On alloys and other crystals with few anions or none in our tests, it missed measured formation enthalpies by 0.05 eV per atom and volumes by 1.5% on average. Its competing phases and elements may have used any of our builds. Put on one zero, their energies agreed within 0.13 meV per atom in nine of ten, but about one magnetic run in fifty ended in another state."}, "notes": ["A learned potential took the relaxation's first steps, and DFT finished it. No distortion of lower symmetry was looked for, except any that an order of spins or orbitals brings, so the crystal may be unstable against one.", "The values with spin–orbit coupling rest on a further run, with no atom moved. All the others leave it out. In our tests on six compounds, our DFT code and VASP differed by 0.01 eV per atom on average in the coupling's effect on the formation energy.", "The hull is built from a list of measured and predicted phases of these elements, in the same method. Most of those were relaxed by a learned potential and then loosely by DFT, which in a few left the potential's cell as it was.", "In our tests the cohesive energies of 22 transition metals missed by 0.4 eV per atom on average, and a compound carries its elements' errors in proportion.", "The states at the Fermi level are averaged over about 0.1 eV.", "A label such as Ga1 counts that element's sites, in the structure's order.", "The formation energy is relative to fcc Pt, α-Ga and diamond Ge.", "Our list of phases has no other structure of this formula, so none was compared."], "structure": {"cell": {"a": 7.361, "c": 15.841}, "sites": [["Pt", "18f", 0, 0.3319, 0.9442], ["Ga", "6c", 0, 0, 0.3339], ["Ga", "18f", 0.0024, 0.6627, 0.8809], ["Ge", "3a", 0, 0, 0]], "relaxed_in": "r²SCAN", "before_relaxation": {"source": "a calculated one from the Alexandria database", "space_group": "R-3", "cell": {"a": 7.467, "c": 15.936}, "sites": [["Pt", "18f", 0.0002, 0.3323, 0.9447], ["Ga", "6c", 0, 0, 0.3342], ["Ga", "18f", 0.0026, 0.6631, 0.8812], ["Ge", "3a", 0, 0, 0]]}}, "values": {"formation_energy_eV_per_atom": -0.584, "energy_above_hull_meV_per_atom": 52, "cohesive_energy_eV_per_atom": 4.63, "band_gap_eV": 0.0, "states_at_fermi_level_per_eV_per_atom": 0.19, "unenhanced_sommerfeld_coefficient_mJ_per_K2_per_mol_of_atoms": 0.44, "density_g_per_cm3": 12.07, "volume_Å3_per_atom": 16.52, "magnetic_order": "none", "formation_energy_with_spin_orbit_eV_per_atom": -0.558, "band_gap_with_spin_orbit_eV": 0.0, "states_at_fermi_level_with_spin_orbit_per_eV_per_atom": 0.19, "dimensions_of_bonding": 3, "is_polar": false, "nearest_neighbours_Å": {"Pt–Ga": 2.51, "Pt–Ge": 2.6}, "neighbours": {"Pt": "7 Ga at 2.51 to 2.77 Å, 1 Ge at 2.60 Å and 3 Pt (2 at 3.01 and 1 at 3.04 Å)", "Ga1": "6 Pt (3 at 2.61 and 3 at 2.62 Å) and 6 Ga (3 at 3.08 and 3 at 3.09 Å)", "Ga2": "5 Pt at 2.51 to 2.77 Å, 5 Ga at 2.87 to 3.09 Å and 1 Ge at 3.13 Å", "Ge": "6 Pt at 2.60 Å and 6 Ga at 3.13 Å"}, "lowest_mixture_of_other_formulas": [{"formula": "PtGa2", "space_group": "Fm-3m", "share_of_atoms": 0.6, "formation_energy_eV_per_atom": -0.63, "structure_is_from": "the Materials Project"}, {"formula": "Pt2GaGe", "space_group": "P2_1/m", "share_of_atoms": 0.267, "formation_energy_eV_per_atom": -0.612, "structure_is_by_analogy": true}, {"formula": "PtGa", "space_group": "P6_3/mmc", "share_of_atoms": 0.133, "formation_energy_eV_per_atom": -0.708, "structure_is_from": "Alexandria"}], "energy_above_that_mixture_meV_per_atom": 52}, "notes_on_the_results": {"notes": ["The relaxed crystal is itself among the listed phases, one from Alexandria.", "No lower state came from starting with parallel spins."]}, "run_times": {"relaxation_and_ground_state": ["The learned potential PET-MAD, first guess at the structure, which DFT may not use (15 atoms): 12 s on 4 vCPUs (Intel Xeon).", "Our DFT code, r²SCAN single point, 2 runs (15 atoms): 12 s (50 k-points, spin-polarised) and 13 s (162 k-points, light settings) on 4 vCPUs (AMD EPYC).", "Our DFT code, r²SCAN single point, 3 runs (15 atoms): from 8 s (162 k-points, spin-polarised, light settings) to 9 s (448 k-points) on 16 vCPUs (AMD EPYC), summing to 25 s.", "Our DFT code, r²SCAN relaxation, 2 runs (15 atoms): 17 s (162 k-points, 7 steps) and 26 s (448 k-points, 4 steps) on 16 vCPUs (AMD EPYC).", "Our DFT code, r²SCAN single point with band energies (15 atoms, 162 k-points, bands at 172 k-points): 21 s on 16 vCPUs (Intel Xeon).", "Our DFT code, r²SCAN single point with density of states (15 atoms, 80 k-points, 640-point k-mesh for the density of states): 13 s on 16 vCPUs (AMD EPYC).", "Our DFT code, r²SCAN+SOC single point with density of states (15 atoms, 80 k-points, 640-point k-mesh for the density of states): 39 s on 16 vCPUs (AMD EPYC).", "Together these used 40 vCPU-minutes."]}}